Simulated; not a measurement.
{"formula": "Ca5PbS6", "space_group": "C2/m", "property": "relaxed structure and formation energy", "method": {"name": "r²SCAN", "program": "dft", "known_error": "On compounds other than oxides and halides in our tests, it missed measured formation enthalpies by 0.06 eV per atom and volumes by 1.6% on average. Its competing phases and elements may have used any of our builds. Put on one zero, their energies agreed within 0.13 meV per atom in nine of ten, but about one magnetic run in fifty ended in another state."}, "notes": ["A learned potential took the relaxation's first steps, and DFT finished it. No distortion of lower symmetry was looked for, except any that an order of spins or orbitals brings, so the crystal may be unstable against one.", "The values with spin–orbit coupling rest on a further run, with no atom moved. All the others leave it out. In our tests on four compounds of Pb, formation energies lay 0.12 eV per atom below measured enthalpies on average without the coupling, and 0.03 below with it.", "The hull is built from a list of measured and predicted phases of these elements, in the same method. Most of those were relaxed by a learned potential and then loosely by DFT, which in a few left the potential's cell as it was.", "Without spin–orbit coupling, which lowers free atoms of Tl, Pb, Bi and Po, the cohesive energy is too high.", "A label such as Ca1 counts that element's sites, in the structure's order.", "The formation energy is relative to fcc Ca, fcc Pb and orthorhombic S₈.", "Our list of phases has no other structure of this formula, so none was compared.", "The gap in r²SCAN is typically 20 to 30% too narrow, by our tests."], "values": {"formation_energy_eV_per_atom": -2.148, "energy_above_hull_meV_per_atom": 13, "cohesive_energy_eV_per_atom": 4.73, "band_gap_eV": 2.83, "gap_is_direct": false, "least_direct_gap_eV": 3.13, "density_g_per_cm3": 3.49, "volume_Å3_per_atom": 23.79, "magnetic_order": "none", "formation_energy_with_spin_orbit_eV_per_atom": -2.126, "band_gap_with_spin_orbit_eV": 2.82, "least_direct_gap_with_spin_orbit_eV": 3.11, "dimensions_of_bonding": 3, "is_polar": false, "nearest_neighbours_Å": {"Ca–S": 2.8, "Pb–S": 2.95}, "neighbours": {"Ca1": "6 S (2 at 2.80 and 4 at 2.88 Å) [CaS₆ octahedron]", "Ca2": "6 S (2 at 2.82, 2 at 2.86 and 2 at 2.89 Å) [CaS₆ octahedron]", "Ca3": "6 S (2 at 2.86, 2 at 2.87 and 2 at 2.88 Å) [CaS₆ octahedron]", "Pb": "6 S at 2.95 Å [PbS₆ octahedron]", "S1": "5 Ca (1 at 2.80, 2 at 2.86 and 2 at 2.88 Å) and 1 Pb at 2.95 Å", "S2": "5 Ca at 2.82 to 2.89 Å and 1 Pb at 2.95 Å"}, "lowest_mixture_of_other_formulas": [{"formula": "CaS", "space_group": "Fm-3m", "share_of_atoms": 0.833, "formation_energy_eV_per_atom": -2.461, "structure_is_from": "the Materials Project"}, {"formula": "PbS", "space_group": "Fm-3m", "share_of_atoms": 0.167, "formation_energy_eV_per_atom": -0.666, "structure_is_from": "the Materials Project"}], "energy_above_that_mixture_meV_per_atom": 13}, "structure": {"cell": {"a": 7.047, "b": 12.205, "c": 7.042, "beta": 109.5}, "sites": [["Ca", "2a", 0, 0, 0], ["Ca", "4g", 0, 0.3353, 0], ["Ca", "4h", 0, 0.1673, 0.5], ["Pb", "2d", 0, 0.5, 0.5], ["S", "4i", 0.2429, 0, 0.7557], ["S", "8j", 0.2437, 0.1712, 0.2453]], "relaxed_in": "r²SCAN", "before_relaxation": {"source": "a calculated one from the Alexandria database", "space_group": "C2/m", "cell": {"a": 7.074, "b": 12.25, "c": 7.067, "beta": 109.51}, "sites": [["Ca", "2a", 0, 0, 0], ["Ca", "4g", 0, 0.3354, 0], ["Ca", "4h", 0, 0.1674, 0.5], ["Pb", "2d", 0, 0.5, 0.5], ["S", "4i", 0.2425, 0, 0.7558], ["S", "8j", 0.2434, 0.1713, 0.245]]}}, "notes_on_the_results": {"notes": ["Through their 6 S, Ca1 and Ca2 each share edges with 10 Ca and 2 Pb, and corners with 4 Ca (Ca–S–Ca 177°) and 2 Pb. Through its 6 S, Ca3 shares edges with 9 Ca and 3 Pb, and corners with 6 Ca (Ca–S–Ca 177°). Through its 6 S, Pb shares edges with 12 Ca, and corners with 6 Ca.", "The relaxed crystal is itself among the listed phases, one from Alexandria.", "No moments survive from a start with parallel spins.", "The band gap is indirect, from a point near k = (0.17, 0, 0.33) to the zone-boundary point k = (0, 1, 0). The least direct gap lies at the zone-boundary point k = (0, 1, 0). Here k is in the reciprocal axes of the conventional cell."]}, "run_times": {"relaxation_and_ground_state": ["The learned potential PET-MAD, first guess at the structure, which DFT may not use (12 atoms): 14 s on 4 vCPUs (AMD EPYC).", "r²SCAN single point, 3 runs (12 atoms): from 10 s (3×3×3 k-mesh) to 33 s (135 k-points) on 4 vCPUs (Intel Xeon), summing to 56 s.", "r²SCAN relaxation (12 atoms, 36 k-points, 4 steps): 19 s on 4 vCPUs (Intel Xeon).", "r²SCAN single point with band energies (12 atoms, 36 k-points, bands at 66 k-points): 7 s on 16 vCPUs (AMD EPYC).", "r²SCAN single point with band energies (12 atoms, 36 k-points, bands at 23 k-points): 11 s on 4 vCPUs (Intel Xeon).", "r²SCAN+SOC single point with band energies (12 atoms, 3×3×3 k-mesh, bands at 12 k-points): 17 s on 16 vCPUs (Intel Xeon).", "Together these used 13 vCPU-minutes."]}}